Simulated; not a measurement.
{"formula": "C6Br2F4", "space_group": "P2_1/c", "property": "Bader charges", "method": {"name": "r²SCAN+rVV10, with Bader's analysis of the density", "program": "our DFT code", "known_error": "In our tests on over 100 crystals, our DFT code's and VASP's mean charges of an element differed by 0.01 e in the median, and by about 0.3 e at most, in perchlorates, where our DFT code's match a calculation with all the electrons."}, "notes": ["Sites are numbered by element in the order of the structure's list, and are given only where an element's atoms differ by 0.05 e or more.", "A Bader charge is not an oxidation state: in a salt it's usually smaller, and in an alloy it also counts how the atoms share the space.", "Our own script averages the atoms' charges, and gives any maximum of the density on a bond between two like atoms of a non-metal or metalloid to those atoms.", "The remaining notes are on the crystal's structure and ground state.", "In a crystal of molecules, the gap in r²SCAN+rVV10 was typically 35 to 45% narrower than by G₀W₀ in our tests."], "values": {"mean_charges_e": {"C": 0.44, "Br": 0.05, "F": -0.68}, "charges_of_unlike_sites_e": {"C1": 0.65, "C2": 0.65, "C3": 0.01, "C4": 0.65, "C5": 0.0, "C6": 0.65}, "mean_basin_volumes_Å3": {"C": 8.7, "Br": 34.3, "F": 15.2}}, "structure": {"cell": {"a": 6.028, "b": 24.15, "c": 5.006, "beta": 94.79}, "sites": [["C", "4e", 0.0173, 0.1794, 0.1779], ["C", "4e", 0.0623, 0.1071, 0.8586], ["C", "4e", 0.1378, 0.5834, 0.582], ["C", "4e", 0.1394, 0.1551, 0.9869], ["C", "4e", 0.1844, 0.657, 0.2613], ["C", "4e", 0.2592, 0.6089, 0.3922], ["Br", "4e", 0.2462, 0.5201, 0.7633], ["Br", "4e", 0.3523, 0.692, 0.0126], ["F", "4e", 0.0966, 0.2248, 0.3012], ["F", "4e", 0.1823, 0.085, 0.6748], ["F", "4e", 0.3288, 0.1782, 0.9246], ["F", "4e", 0.4532, 0.5872, 0.3379]], "relaxed_in": "r²SCAN+rVV10", "starting_structure": "a measured one from the Crystallography Open Database"}, "ground_state": {"method": "r²SCAN+rVV10", "program": "our DFT code", "energy_above_hull_meV_per_atom": 286, "magnetic_order": "none"}, "run_times": {"this_property": ["Our DFT code, r²SCAN+rVV10 single point with Bader charges (48 atoms, 56 k-points): 46 s on 16 vCPUs (Intel Xeon)."]}}